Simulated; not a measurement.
{"formula": "NiCu3Au2", "space_group": "Cmmm", "property": "optical response and colour of a metal", "method": {"name": "r²SCAN", "program": "dft", "known_error": "In our tests on 21 metals, its reflectance near 633 nm missed the measured one by 4 percentage points in the median, but by 19 to 28 in copper, TiN and AuAl₂, and in an earlier test by 38 in VN."}, "notes": ["The spectrum is that of independent particles, without local fields or spin–orbit coupling. The free electrons' damping isn't calculated, but taken as 0.1 eV. The transitions between bands are smeared by 0.1 eV, and their lifetimes, which would smooth peaks and dips, are left out.", "A reflectance is a flat surface's at normal incidence, and the colour is that of its mirror reflection in daylight. They and ε are means over polarisations. The film is free-standing and has that mean ε, and the sunlight is AM1.5G. The sphere is far smaller than the wavelength, and a value for a range is a mean over photon energy.", "r²SCAN puts the filled d bands of Cu and Au too high, so any transitions from them begin too low, in a true metal by some tenths of an eV.", "The lowest plasmon is taken as the first energy at which ε₁ rises through zero with an ε₂ under 2, or under 5 if that zero is sharp."], "values": {"unscreened_plasma_energy_of_free_electrons_eV": 6.0, "least_unscreened_plasma_energy_over_polarisations_eV": 5.61, "polarisation_of_plasmon_and_onset": "along c", "lowest_plasmon_eV": null, "interband_onset_eV": null, "reflectance_percent": {"450 nm": 58, "550 nm": 65, "633 nm": 69, "650 nm": 70}, "permittivity_at_633_nm": {"ε1": -13, "ε2": 16}, "interband_ε2": {"0.5 eV": 30, "0.75 eV": 51, "1 eV": 45, "1.25 eV": 36, "1.5 eV": 23, "2 eV": 15, "3 eV": 8.4, "5 eV": 5.5}, "plasmonic_quality_−ε1/ε2_at_633_nm": 0.79, "colour_CIELAB": {"L*": 85, "a*": 1, "b*": 7, "C*": 7}, "sunlight_absorbed_by_an_opaque_piece_percent": 30, "daylight_through_a_10_nm_film_percent": 29, "width_of_hyperbolic_range_eV": 0.0, "absorption_of_a_small_sphere_in_water_um2_per_um3": {"400 to 700 nm": 21, "700 to 1350 nm": 3.6}, "mean_interband_ε2_from_800_to_2500_nm": 38}, "structure": {"cell": {"a": 3.898, "b": 11.739, "c": 7.003}, "sites": [["Ni", "4i", 0, 0.1685, 0], ["Cu", "4k", 0, 0, 0.2379], ["Cu", "8n", 0, 0.3267, 0.2281], ["Au", "2b", 0.5, 0, 0], ["Au", "2c", 0.5, 0, 0.5], ["Au", "4j", 0, 0.1664, 0.5]], "relaxed_in": "r²SCAN", "starting_structure": "a calculated one from the Alexandria database"}, "ground_state": {"method": "r²SCAN", "program": "dft", "energy_above_hull_meV_per_atom": 55, "magnetic_order": "none"}, "notes_on_the_results": {"notes": ["The free electrons' plasma energy is 6.00 eV (5.9 along a, 5.6 along b and 6.5 along c). The plasmon is given for light polarised along c, where the crystal conducts best. That polarisation's ε₁ first rises through zero at 5.99 eV, but with an ε₂ of 4.1 that is too damped to count as a plasmon. With such a loss a zero counts only if its width is under a fifth of its energy, and this one's width is 4.51 eV. That polarisation has no plasmon up to 24 eV.", "Up to 8 eV, the mean ε₂ of the transitions between bands has a local peak of 55 at 0.8 eV. For light polarised along c, the ε₂ of the transitions between bands is already over 1 at 0.3 eV, the lowest energy that is looked at, so no onset is given.", "The absorption of a small sphere of it in water has no strong, clear peak between 0.5 and 5 eV, but rises to 83 μm² per μm³ by 5 eV. The sphere's plasmon needs ε₁ near −3.5 and a small ε₂.", "From 6.00 eV to 6.72 eV, ε₁ is negative for one polarisation and positive for another, and that is the widest of several such stretches. But to count as hyperbolic it has to be larger in size than ε₂ in both, and no such range is 0.05 eV wide. Within that stretch it comes nearest at 6.36 eV, where ε is −0.62 + 4.2i along a, −0.47 + 4.1i along b and 0.27 + 4.3i along c."]}, "run_times": {"this_property": ["r²SCAN single point with independent-particle optics (12 atoms, 400 k-points, 176 bands, k·p interpolation between the k-points): 6.5 min on 4 vCPUs (Intel Xeon)."]}}